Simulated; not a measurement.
{"series": "Exchange of X in GeX2 with H2O, in the gas", "what_changes": "the ligand X", "about": "These values are gathered from the members' own records, and the series may have further members that aren't given here. A pair of members is compared in the methods that have both. The methods disagree on it if two put it in opposite orders, each by more than any stated margin, and it's otherwise too close to tell if one is within that margin. Signs are counted likewise. A percentage is null where the mean size is within the margin. Agreement between methods doesn't show that they're right.", "quantities": [{"quantity": "the reaction's enthalpy at 298 K, in kJ/mol", "methods_and_checks": ["Single points, in Gaussian bases, on PBE0-D3(BJ) structures, with shared vibrational and spin–orbit terms. CCSD(T) is in a triple-zeta basis, with MP2's correction to quadruple zeta. A member may never have been made. The check that follows covers only the members that are marked as within it. On 30 measured exchange enthalpies (nearly all the mean, per ligand, of replacing all of a centre's halides, methyls or hydrides with HF or water), ωB97M-V is off by a mean of 5 kJ/mol (11%), and passes the marks that were set beforehand."], "members": [{"member": "GeCp2 (X = Cp)", "ωB97M-V": -5.6, "PBE0-D3(BJ)": 6.3, "r²SCAN-D4": -5.6, "ωB97M(2)": 0.1, "CCSD(T)": 0.0}, {"member": "Ge(hmds)2 (X = hmds, bis(trimethylsilyl)amido)", "ωB97M-V": -44.3, "PBE0-D3(BJ)": -38.1, "r²SCAN-D4": -51.3, "ωB97M(2)": -46.6}, {"member": "Ge(acac)2 (X = acac, acetylacetonato)", "ωB97M-V": 7.5, "PBE0-D3(BJ)": -0.8, "r²SCAN-D4": -0.7, "ωB97M(2)": 5.9, "CCSD(T)": 6.3}, {"member": "Ge(hfac)2 (X = hfac, hexafluoroacetylacetonato)", "ωB97M-V": 26.7, "PBE0-D3(BJ)": 19.2, "r²SCAN-D4": 20.2, "ωB97M(2)": 24.9}, {"member": "Ge(Me-amd)2 (X = Me-amd, N,N'-dimethylacetamidinato)", "ωB97M-V": -17.3, "PBE0-D3(BJ)": -12.0, "r²SCAN-D4": -14.8, "ωB97M(2)": -14.2, "CCSD(T)": -10.4}, {"member": "Ge(iPr-amd)2 (X = iPr-amd, N,N'-diisopropylacetamidinato)", "ωB97M-V": -18.3, "PBE0-D3(BJ)": -17.1, "r²SCAN-D4": -22.3, "ωB97M(2)": -16.6}, {"member": "Ge(dmap)2 (X = dmap, 1-dimethylamino-2-propoxo)", "ωB97M-V": 26.8, "PBE0-D3(BJ)": 24.6, "r²SCAN-D4": 25.6, "ωB97M(2)": 26.5, "CCSD(T)": 27.7}, {"member": "Ge(dmamp)2 (X = dmamp, 1-dimethylamino-2-methyl-2-propoxo)", "ωB97M-V": 20.1, "PBE0-D3(BJ)": 18.1, "r²SCAN-D4": 17.4, "ωB97M(2)": 19.3}], "agreement": {"margin": 4.0, "all methods": {"on_each_member's_sign": {"agree": 6, "disagree": 1, "too_close_to_tell": 1}, "on_each_pair's_order": {"agree": 24, "disagree": 1, "too_close_to_tell": 3}}, "PBE0-D3(BJ) against ωB97M-V": {"on_each_member's_sign": {"agree": 6, "disagree": 1, "too_close_to_tell": 1}, "on_each_pair's_order": {"agree": 24, "disagree": 1, "too_close_to_tell": 3}, "mean_difference": 0.575, "mean_absolute_difference_as_percent_of_the_mean_size": 26.8, "mean_absolute_difference_in_changes_between_members_as_percent_of_their_mean_size": 27.8}, "r²SCAN-D4 against ωB97M-V": {"on_each_member's_sign": {"agree": 7, "disagree": 0, "too_close_to_tell": 1}, "on_each_pair's_order": {"agree": 25, "disagree": 0, "too_close_to_tell": 3}, "mean_difference": -3.39, "mean_absolute_difference_as_percent_of_the_mean_size": 19.3, "mean_absolute_difference_in_changes_between_members_as_percent_of_their_mean_size": 15.0}, "ωB97M(2) against ωB97M-V": {"on_each_member's_sign": {"agree": 7, "disagree": 0, "too_close_to_tell": 1}, "on_each_pair's_order": {"agree": 26, "disagree": 0, "too_close_to_tell": 2}, "mean_difference": 0.462, "mean_absolute_difference_as_percent_of_the_mean_size": 10.4, "mean_absolute_difference_in_changes_between_members_as_percent_of_their_mean_size": 10.7}, "CCSD(T) against ωB97M-V": {"on_each_member's_sign": {"agree": 3, "disagree": 0, "too_close_to_tell": 1}, "on_each_pair's_order": {"agree": 6, "disagree": 0}, "mean_difference": 3.05, "mean_absolute_difference_as_percent_of_the_mean_size": 25.5, "mean_absolute_difference_in_changes_between_members_as_percent_of_their_mean_size": 19.9}}}, {"quantity": "the saddle point's enthalpy over the separate reactants at 298 K, in kJ/mol", "methods_and_checks": ["Single points, in Gaussian bases, on PBE0-D3(BJ) structures, with shared vibrational and spin–orbit terms. CCSD(T) is in a triple-zeta basis, with MP2's correction to quadruple zeta. A member may never have been made. The check that follows covers only the members that are marked as within it. A check on 9 measured activation energies (of β-hydride elimination from alkyls of B, Al and Ga, and of the decay of SiH4, Si2H6 and GeH4) missed its marks, as only 5 gave a saddle in PBE0. With ωB97M-V added for such saddles, 9 of the same cases give one, and ωB97M-V is off by a mean of 10 kJ/mol (6.3%), and most on Si2H6, whose saddle lies under its products. Its changes between like molecules are 83% off, and too few are clear for a verdict. Any complex of the two reactants isn't calculated here. Where a Lewis acid meets a base such as NH3 or H2O, the barrier from their complex can be higher by 100 kJ/mol or more."], "members": [{"member": "GeCp2 (X = Cp)", "ωB97M-V": 50.1, "PBE0-D3(BJ)": 42.2, "r²SCAN-D4": 28.0, "ωB97M(2)": 56.1, "CCSD(T)": 59.4}, {"member": "Ge(hmds)2 (X = hmds, bis(trimethylsilyl)amido)", "ωB97M-V": 12.7, "PBE0-D3(BJ)": 6.1, "r²SCAN-D4": -2.9, "ωB97M(2)": 15.9}, {"member": "Ge(acac)2 (X = acac, acetylacetonato)", "note": "PBE0-D3(BJ) gave no saddle here that could be followed down to both sides, so for this barrier the structures and vibrations of the saddle and the reactants are ωB97M-V's.", "ωB97M-V": 33.8, "PBE0-D3(BJ)": 23.0, "r²SCAN-D4": 22.3, "ωB97M(2)": 38.3, "CCSD(T)": 38.5}, {"member": "Ge(hfac)2 (X = hfac, hexafluoroacetylacetonato)", "note": "The saddle lies below the separate reactants, which first bind to each other. In enthalpy the saddle lies below the separate products, so parting those takes more than this barrier.", "ωB97M-V": -3.2, "PBE0-D3(BJ)": -13.1, "r²SCAN-D4": -17.3, "ωB97M(2)": 1.6}, {"member": "Ge(Me-amd)2 (X = Me-amd, N,N'-dimethylacetamidinato)", "ωB97M-V": 38.9, "PBE0-D3(BJ)": 47.3, "r²SCAN-D4": 46.4, "ωB97M(2)": 41.1, "CCSD(T)": 35.9}, {"member": "Ge(iPr-amd)2 (X = iPr-amd, N,N'-diisopropylacetamidinato)", "note": "The saddle lies below the separate reactants, which first bind to each other.", "ωB97M-V": -2.1, "PBE0-D3(BJ)": -6.7, "r²SCAN-D4": -14.7, "ωB97M(2)": 0.4}, {"member": "Ge(dmap)2 (X = dmap, 1-dimethylamino-2-propoxo)", "ωB97M-V": 56.1, "PBE0-D3(BJ)": 46.1, "r²SCAN-D4": 44.7, "ωB97M(2)": 61.2, "CCSD(T)": 62.6}, {"member": "Ge(dmamp)2 (X = dmamp, 1-dimethylamino-2-methyl-2-propoxo)", "ωB97M-V": 59.5, "PBE0-D3(BJ)": 53.0, "r²SCAN-D4": 49.2, "ωB97M(2)": 66.0}], "agreement": {"margin": 4.0, "all methods": {"on_each_member's_sign": {"agree": 5, "disagree": 0, "too_close_to_tell": 3}, "on_each_pair's_order": {"agree": 21, "disagree": 1, "too_close_to_tell": 6}}, "PBE0-D3(BJ) against ωB97M-V": {"on_each_member's_sign": {"agree": 6, "disagree": 0, "too_close_to_tell": 2}, "on_each_pair's_order": {"agree": 23, "disagree": 1, "too_close_to_tell": 4}, "mean_difference": -5.99, "mean_absolute_difference_as_percent_of_the_mean_size": 25.2, "mean_absolute_difference_in_changes_between_members_as_percent_of_their_mean_size": 20.4}, "r²SCAN-D4 against ωB97M-V": {"on_each_member's_sign": {"agree": 5, "disagree": 0, "too_close_to_tell": 3}, "on_each_pair's_order": {"agree": 23, "disagree": 1, "too_close_to_tell": 4}, "mean_difference": -11.3, "mean_absolute_difference_as_percent_of_the_mean_size": 41.0, "mean_absolute_difference_in_changes_between_members_as_percent_of_their_mean_size": 28.7}, "ωB97M(2) against ωB97M-V": {"on_each_member's_sign": {"agree": 6, "disagree": 0, "too_close_to_tell": 2}, "on_each_pair's_order": {"agree": 25, "disagree": 0, "too_close_to_tell": 3}, "mean_difference": 4.35, "mean_absolute_difference_as_percent_of_the_mean_size": 13.6, "mean_absolute_difference_in_changes_between_members_as_percent_of_their_mean_size": 6.3}, "CCSD(T) against ωB97M-V": {"on_each_member's_sign": {"agree": 4, "disagree": 0}, "on_each_pair's_order": {"agree": 4, "disagree": 0, "too_close_to_tell": 2}, "mean_difference": 4.38, "mean_absolute_difference_as_percent_of_the_mean_size": 13.1, "mean_absolute_difference_in_changes_between_members_as_percent_of_their_mean_size": 49.6}}}]}